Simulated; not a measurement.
{"formula": "BaMg3TiN4", "space_group": "Cm", "property": "refractive index and optical absorption", "method": {"name": "r²SCAN by independent particles, moved to HSE06's gap, without excitons, local fields, phonons or spin–orbit coupling", "program": "dft", "known_error": "In our tests on 54 crystals with direct gaps over 1.2 eV, it missed the refractive index measured below the gap by 3% on average, while Abbe numbers were about a quarter too high, and absorption near the edge was often only half the measured."}, "notes": ["The onsets share the error of HSE06's gap. In our tests on 150 semiconductors to which it gave 1 to 4 eV, HSE06 missed the measured gap by 0.3 eV on average, and was up to about 1 eV too narrow in ionic ones.", "Coordinates of k are in the reciprocal axes of the conventional cell.", "The remaining notes are on the crystal's structure and ground state.", "The gap in r²SCAN is typically 20 to 30% too narrow, by our tests."], "values": {"refractive_index_at_long_wavelengths": 2.35, "electronic_permittivity": 5.54, "refractive_index_at_589_nm": 2.48, "refractive_index_at_589_nm_by_polarisation": {"along b": 2.42, "perpendicular to the ab plane": 2.47, "along a": 2.55}, "birefringence_at_long_wavelengths": 0.102, "birefringence_at_589_nm": 0.13, "abbe_number": 14, "onset_of_direct_absorption_at_1_per_μm_eV": 3.63, "onset_above_band_gap_eV": 0.3, "onset_of_direct_absorption_at_10_per_μm_eV": 3.77, "direct_absorption_at_589_nm_per_μm": 0, "efficiency_of_an_ideal_solar_cell_0.5_μm_thick_by_direct_absorption_percent": 0.7}, "structure": {"cell": {"a": 11.807, "b": 3.516, "c": 8.434, "beta": 134.28}, "sites": [["Ba", "2a", 0, 0, 0], ["Mg", "2a", 0.1848, 0, 0.5553], ["Mg", "2a", 0.3748, 0, 0.1948], ["Mg", "2a", 0.651, 0, 0.8303], ["Ti", "2a", 0.8204, 0, 0.4572], ["N", "2a", 0.2541, 0, 0.8546], ["N", "2a", 0.4044, 0, 0.6183], ["N", "2a", 0.62, 0, 0.3696], ["N", "2a", 0.7781, 0, 0.1967]], "relaxed_in": "r²SCAN", "starting_structure": "a calculated one, made by putting other elements into a structure from the Materials Project or the Crystallography Open Database and relaxing it with the learned potential PET-OMat"}, "ground_state": {"method": "r²SCAN", "program": "dft", "energy_above_hull_meV_per_atom": 0, "magnetic_order": "none"}, "notes_on_the_results": {"notes": ["Every transition is moved up by 0.74 eV, which makes the least direct gap 3.63 eV, as in HSE06. The band gap in HSE06 is 3.33 eV, and without phonons nothing is absorbed between the two.", "The transition across r²SCAN's least direct gap, at a point near k = (0.8, 0, −0.03), is weak: its Kane energy 2|p|²/m is 0.14 eV, as a mean over polarisations. No transition at that point up to 3.0 eV higher has a mean Kane energy of 1 eV.", "Some polarisation reaches 1 per μm at 3.63 eV, and at 3.71 eV all of them do, a spread of 0.08 eV. The first polarisation lies at 31° from a and the last at 13° from c, 89° apart.", "Up to 11 eV, the mean ε₂, smoothed, has peaks of 6.4 at 4.4 eV, 7.2 at 5.6 eV and 6.8 at 7.5 eV."]}, "run_times": {"this_property": ["HSE06 single point with band energies (9 atoms, 81 k-points, bands at 10 k-points): 20 s on 16 vCPUs (AMD EPYC).", "r²SCAN single point with independent-particle optics, 2 runs (9 atoms, 144 k-points): 18 s (1 k-point for the optics, 25 empty bands) and 2.9 min (38 empty bands) on 4 vCPUs (AMD EPYC).", "Together these used 18 vCPU-minutes."]}}